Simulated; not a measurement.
{"formula": "HgCdSe2", "space_group": "Pmn2_1", "property": "Seebeck coefficient against doping and temperature", "of": {"carriers": "holes"}, "method": {"name": "Boltzmann equation at a constant relaxation time, on r²SCAN's bands with spin–orbit coupling and without rVV10", "program": "The DFT code and BoltzTraP2 26.3.1", "known_error": "In our tests on six undoped semimetals at 300 K, it had the wrong sign in four, and missed the measured coefficients by 9 to 177 μV/K. In later tests with the DFT code on ScAs and WSi₂, whose bands overlap by over 1 eV, it had the right signs, and missed their small coefficients by up to 7 μV/K. In our tests on 18 doped crystals with gaps under 1 eV in r²SCAN, it missed 76 measured coefficients by 24 μV/K in the median, and nine in ten by under 100."}, "notes": ["BoltzTraP2 interpolated the bands from 85 k-points that symmetry leaves distinct, and misses further points near the edges by about 2 meV.", "The undoped values hang on the gap, and the coefficient above all on the assumption that electrons and holes have the same relaxation time.", "Each mass is that of one parabolic band with as many holes and the same conductivity or Seebeck coefficient. Those are of the holes alone, and count the undoped crystal's own among them.", "The values without an axis are for grains of all orientations side by side.", "While one sign of carrier conducts, the coefficient depends on how the relaxation time changes with energy, and not on its length. The second set of values has scattering in proportion to the density of states, which in doped crystals missed measurements by more, nearly always falling short, and sometimes had the wrong sign.", "Doping only moves the Fermi level in the static crystal's bands, which is crude at 10²¹ per cm³. Phonon drag and polarons are left out, and whether the crystal can be so doped or so heated isn't calculated.", "The remaining notes are on the crystal's structure and ground state.", "The ground state's two gaps alone don't show whether spin–orbit coupling has inverted the bands."], "caution": "Some of these results are doubtful; see the notes after them.", "structure": {"cell": {"a": 4.334, "b": 7.478, "c": 7.086}, "sites": [["Hg", "2a", 0, 0.085, 0], ["Cd", "2a", 0, 0.4171, 0.4987], ["Se", "2a", 0, 0.0841, 0.6236], ["Se", "2a", 0, 0.4206, 0.1254]], "relaxed_in": "r²SCAN+rVV10", "starting_structure": "a calculated one from the Alexandria database"}, "values": {"net_doping_per_cm3": [1e+18, 1e+19, 1e+20, 1e+21], "seebeck_coefficient_microvolt_per_K": {"300 K": [195, 268, 128, 48], "600 K": [-106, 169, 210, 89], "900 K": [-99, -12, 247, 124]}, "seebeck_coefficient_with_scattering_by_density_of_states_microvolt_per_K": {"300 K": [-280, -82, 65, 15], "600 K": [-89, -177, -120, 34], "900 K": [-59, -93, -190, 26]}, "seebeck_coefficient_by_axis_microvolt_per_K": {"a": {"300 K": [220, 246, 119, 47], "600 K": [-96, 176, 202, 89], "900 K": [-92, 0, 244, 126]}, "b": {"300 K": [181, 278, 130, 42], "600 K": [-110, 160, 208, 81], "900 K": [-103, -23, 238, 113]}, "c": {"300 K": [167, 299, 140, 53], "600 K": [-114, 169, 222, 97], "900 K": [-104, -15, 259, 132]}}, "conductivity_over_relaxation_time_1e18_per_ohm_m_s": {"300 K": [0.054, 0.34, 2.8, 24], "600 K": [0.55, 0.44, 2.7, 23], "900 K": [1.5, 1.1, 2.7, 23]}, "conductivity_over_relaxation_time_by_axis_1e18_per_ohm_m_s": {"a": {"300 K": [0.073, 0.47, 3.4, 26], "600 K": [0.6, 0.52, 3.1, 26], "900 K": [1.6, 1.2, 3.1, 26]}, "b": {"300 K": [0.049, 0.3, 2.6, 21], "600 K": [0.53, 0.41, 2.5, 20], "900 K": [1.4, 1.0, 2.4, 19]}, "c": {"300 K": [0.041, 0.25, 2.5, 24], "600 K": [0.51, 0.39, 2.5, 24], "900 K": [1.4, 1.0, 2.5, 24]}}, "undoped_seebeck_coefficient_microvolt_per_K": {"300 K": -178, "600 K": -121, "900 K": -105}, "undoped_seebeck_coefficient_with_scattering_by_density_of_states_microvolt_per_K": {"300 K": -148, "600 K": -73, "900 K": -55}, "undoped_seebeck_coefficient_by_axis_microvolt_per_K": {"a": {"300 K": -167, "600 K": -114, "900 K": -98}, "b": {"300 K": -183, "600 K": -124, "900 K": -108}, "c": {"300 K": -188, "600 K": -128, "900 K": -109}}, "undoped_conductivity_over_relaxation_time_1e18_per_ohm_m_s": {"300 K": 0.1, "600 K": 0.66, "900 K": 1.6}, "undoped_conductivity_over_relaxation_time_by_axis_1e18_per_ohm_m_s": {"a": {"300 K": 0.12, "600 K": 0.72, "900 K": 1.7}, "b": {"300 K": 0.1, "600 K": 0.64, "900 K": 1.5}, "c": {"300 K": 0.093, "600 K": 0.62, "900 K": 1.5}}, "undoped_carriers_of_each_sign_per_cm3": {"300 K": 1.3e+17, "600 K": 1.4e+18, "900 K": 4.5e+18}, "fermi_level_below_the_valence_band_top_eV": {"300 K": [-0.07, 0.0, 0.08, 0.3], "600 K": [-0.17, -0.09, 0.05, 0.29], "900 K": [-0.25, -0.18, -0.01, 0.27]}, "conductivity_mass_in_electron_masses": {"300 K": [0.78, 0.84, 1.0, 1.2], "600 K": [0.99, 1.0, 1.1, 1.2], "900 K": [1.1, 1.1, 1.1, 1.2]}, "seebeck_mass_in_electron_masses": {"300 K": [0.75, 0.81, 1.1, 1.6], "600 K": [1.1, 1.1, 1.2, 1.6], "900 K": [1.2, 1.3, 1.3, 1.6]}, "highest_power_factor_over_relaxation_time_1e10_W_per_m_K2_s": {"300 K": 5.4, "600 K": 19, "900 K": 35}, "doping_at_that_power_factor_per_cm3": {"300 K": 1e+21, "600 K": 1e+21, "900 K": 1e+21}, "seebeck_coefficient_at_that_power_factor_microvolt_per_K": {"300 K": 48, "600 K": 89, "900 K": 124}, "with_a_coefficient_of_at_least_100_microvolt_per_K": {"highest_power_factor_over_relaxation_time_1e10_W_per_m_K2_s": {"300 K": 4.7, "600 K": 18}, "doping_at_that_power_factor_per_cm3": {"300 K": 1e+20, "600 K": 7e+20}, "seebeck_coefficient_at_that_power_factor_microvolt_per_K": {"300 K": 110, "600 K": 101}}, "gap_of_these_bands_eV": 0.11}, "ground_state": {"method": "r²SCAN+rVV10", "program": "dft", "energy_above_hull_meV_per_atom": 18, "magnetic_order": "none"}, "notes_on_the_results": {"notes": ["The undoped crystal's own electrons and holes change the coefficient by 10 μV/K or more up to 10¹⁸ per cm³ at 300 K, up to 10¹⁹ at 600 K and up to 10²⁰ at 900 K, and the second set's often at heavier doping and lower temperature too. Those values, of which some even have their sign reversed, hang on the gap, and on giving electrons and holes the same relaxation time. r²SCAN usually makes a gap too narrow. HSE06 gives these bands a gap of 0.56 eV.", "The bands have a gap of 0.11 eV, against a gap of 0.19 eV without spin–orbit coupling. A narrow gap or an overlap can change much with the method, and these results with it.", "Within 0.3 eV of their top, the valence bands have maxima at Γ (one valley) and at Γ (one valley, 0.07 eV lower).", "The highest power factor is sought among the dopings of 10¹⁷ to 10²¹ per cm³ that give the coefficient the carriers' own sign, and leave the Fermi level within 0.5 eV of the gap. At 300, 600 and 900 K it is still rising at one of those limits. At 300 and 600 K its coefficient is under 100 μV/K in size, so the carriers' own conduction of heat would leave a poor thermoelectric.", "The remaining notes are on the crystal's structure and ground state.", "In r²SCAN+rVV10, a gap as narrow as this crystal's is often half the real one, or less."]}, "run_times": {"this_property": ["r²SCAN single point, 2 runs (8 atoms): 14 s (54 k-points) and 26 s (168 k-points) on 4 vCPUs (AMD EPYC).", "r²SCAN single point with band energies (8 atoms, 90 k-points, bands at 120 k-points): 16 s on 16 vCPUs (AMD EPYC).", "r²SCAN single point with band energies (8 atoms, 90 k-points, bands at 4 k-points): 16 s on 4 vCPUs (AMD EPYC).", "r²SCAN+SOC single point with band energies, 4 runs (8 atoms, 90 k-points): from 17 s (bands at 4 k-points) to 31 s (bands at 52 k-points) on 16 vCPUs (AMD EPYC), summing to 1.7 min.", "BoltzTraP2, band interpolation and Boltzmann transport (8 atoms, 14 bands, 85 irreducible k-points): 9 s on 4 vCPUs (AMD EPYC).", "BoltzTraP2, band interpolation and search for valleys (8 atoms, 14 bands, 85 irreducible k-points): 8 s on 4 vCPUs (AMD EPYC).", "Together these used 36 vCPU-minutes."]}}